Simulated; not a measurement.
{"formula": "NpFeCoP2", "space_group": "I-4m2", "property": "Mössbauer parameters", "of": {"nucleus": "237Np"}, "method": {"name": "r²SCAN", "program": "dft", "known_error": "In our tests its isomer shifts missed 6 measured ones by 6 mm/s on average, of a range of 92."}, "notes": ["The parameters are for atoms at rest. They are calculated with harder PAW data than usual. Velocities are for the γ ray of 59.54 keV. The coupling is eQVzz, for the ground level's tabulated quadrupole moment Q of +3886 mb (Stone, IAEA, INDC(NDS)-0833, 2021).", "The isomer shift is against NpAl₂, from the density at the nucleus by a straight line that is fitted to the measured shifts of 6 sites. So few sites, of which only one is in a metal, make the known error itself unsure. The one of Np(VI) was missed by 16 mm/s when it was left out of the fit. We haven't compared this nucleus's calculated couplings with measured ones.", "Spin–orbit coupling is left out, which can move the gradients at and beside Np. In our tests it moved some heavy elements' by next to nothing, and Bi's in Bi₂Se₃ by over half.", "The gradients are those of the magnetic state, whose order, uneven filling of the orbitals or slight distortion can give a site a gradient or an asymmetry that the structure's symmetry forbids.", "The remaining notes are on the crystal's structure and ground state.", "A partly filled 5f shell has several states in r²SCAN, and a calculation can end in one that is up to 0.1 eV per atom above the lowest, with another gap and another ranking of the magnetic orders. In our tests, r²SCAN's volumes for metals with moments on uranium, plutonium or americium ran from 6% too small to 15% too large.", "The ground state's moments on neptunium are the spins alone, without the orbital moments that spin–orbit coupling brings. The real moments on neptunium, and their order, may be quite different, and in many such metals they vanish.", "DFT can miss strong correlation in the 5f bands of neptunium, so the real states at the Fermi level may be quite different.", "r²SCAN can give a metal moments that are too large, or that the real one lacks, and can choose the wrong order."], "caution": "The crystal's structure or ground state is in some doubt; see the notes after the results.", "structure": {"cell": {"a": 3.676, "c": 10.867}, "sites": [["Np", "2a", 0, 0, 0], ["Fe", "2c", 0, 0.5, 0.25], ["Co", "2d", 0, 0.5, 0.75], ["P", "4e", 0, 0, 0.3572]], "relaxed_in": "r²SCAN", "starting_structure": "a calculated one from the Alexandria database"}, "values": {"sites": {"Np": {"isomer_shift_mm_per_s": 19, "quadrupole_coupling_mm_per_s": null}}}, "ground_state": {"method": "r²SCAN", "program": "dft", "energy_above_hull_meV_per_atom": 0, "magnetic_order": "antiferromagnetic"}, "notes_on_the_results": {"notes": ["At Np the calculation gives a quadrupole coupling eQVzz of −12.19 mm/s, from Vzz = −6.23 along c and η = 0.37, with Vzz in 10²¹ V/m².", "No quadrupole coupling is given as a value, since the f shell may be partly filled, and this calculation can't be relied on for which of its orbitals are filled.", "No hyperfine field is given, since at Np it usually comes mostly from the 5f electrons' orbital moment, which needs spin–orbit coupling.", "The remaining notes are on the crystal's structure and ground state.", "In its magnetic order, a distortion strains the crystal by up to 0.2%, which is averaged out in the structure that is given."]}, "run_times": {"this_property": ["r²SCAN single point with electric field gradients, 2 runs (10 atoms, spin-polarised, 800 eV cutoff): 23 min (1,248 k-points) and 26 min (2,720 k-points) on 16 vCPUs (Intel Xeon)."]}}